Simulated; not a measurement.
{"formula": "MgTi2O5", "space_group": "Cmcm", "property": "point defect", "of": {"defect": "interstitial Ti"}, "method": {"name": "DD-RSH-CAM supercell at one k-point, with the atoms held where r²SCAN left them after a search in PBEsol, and corrected for its size", "program": "VASP 6.6.1, with our DFT code for the band gap and the permittivities, and pydefect 0.10.1 for the correction", "known_error": "This sort of defect wasn't checked systematically, but donors' levels deeper than 0.1 eV were 0.4 eV from measured ones on average, and anion vacancies' 0.2 eV."}, "notes": ["Charges from +4 to +2 were calculated, in a supercell of 80 atoms whose images lie 9.7 Å apart. There, at one mean-value k-point, away from Γ, VASP relaxed seven defect structures with PBEsol, and then, with r²SCAN, the best at each charge that the defect held. A relaxation stops, often at its first step in the second functional, once it is predicted to gain under 4 meV more in the first or 8 meV in the second, and that gain is counted. One that runs out of steps may have up to 50 meV left. The size correction (after Kumagai and Oba) uses a static permittivity of 19 to 27 by axis.", "VASP then ran DD-RSH-CAM on three of the defect's structures and on the perfect cell, with the atoms held. Those are the states that were stable in r²SCAN or might become so, and the hybrid hasn't tested any other charge. The valence-band top is the perfect cell's highest level, moved by r²SCAN's step from its k-point to the true top, and the gap of 5.9 eV is DD-RSH-CAM's by our DFT code. DD-RSH-CAM's share of exact exchange falls from 100% at short range to 21% at long range, which is the inverse of the crystal's electronic permittivity, and is half way between at 0.3 Å. Where a band edge is made of d levels whose shell isn't full, DD-RSH-CAM's gap can be far too wide: by 1 to 3 eV in the monoxides from MnO to NiO (Liu et al., 2020, J. Phys.: Condens. Matter 32, 015502). In our tests it is 0.7 eV too wide in TiO₂, whose shell is empty, and in LiCoO₂, whose cobalt has no moment, it is 6.5 eV where HSE06 gives 4.2.", "Where Ti has a partly filled d or f shell, its levels are less sure, since its structures and spins are r²SCAN's, and a hybrid too can misplace such a shell.", "Each charge's spin was chosen in PBEsol, at a k-point that splits degenerate levels, so a higher one may be the true one. Only its likeliest places were calculated, so a lower one may have been missed. Only the nearest neighbours are listed, so longer bonds may be left out.", "The remaining notes are on the crystal's structure and ground state.", "In a wide-gap oxide of Ti, V, Nb, Ta, Mo or W, the gap in r²SCAN is typically 0 to 15% below the measured edge of absorption, by our tests."], "caution": "Some of these results are doubtful; see the notes after them.", "values": {"host_band_gap_eV": 5.93, "stable_charges": null, "transition_levels": [{"charges": "+4/+3", "above_valence_band_eV": 2.97, "below_conduction_band_eV": 2.96}, {"charges": "+3/+2", "above_valence_band_eV": null, "below_conduction_band_eV": null}, {"charges": "+2/+1", "above_valence_band_eV": null, "below_conduction_band_eV": null}, {"charges": "+1/0", "above_valence_band_eV": null, "below_conduction_band_eV": null}]}, "structure": {"cell": {"a": 3.729, "b": 9.725, "c": 10.015}, "sites": [["Mg", "4c", 0, 0.196, 0.25], ["Ti", "8f", 0, 0.1328, 0.5672], ["O", "4c", 0, 0.7832, 0.25], ["O", "8f", 0, 0.0465, 0.113], ["O", "8f", 0, 0.3137, 0.0623]], "relaxed_in": "r²SCAN", "starting_structure": "a calculated one from the Materials Project"}, "ground_state": {"method": "r²SCAN", "program": "our DFT code", "energy_above_hull_meV_per_atom": 0, "magnetic_order": "none"}, "notes_on_the_results": {"notes": ["The study in r²SCAN has these doubts. Whether a charge more negative than +1 is stable isn't known, since that turns on an energy that this method can't give. The hybrid ran only on its structures, so a level beside a charge of 0 isn't settled here either.", "As the Fermi level rises through the gap, the defect's charge seems to go from +4 to +3, then +2, then +1, then 0. (+4/+3) lies 2.97 eV above the valence-band top and 2.96 eV below the conduction-band bottom. (+3/+2) isn't settled: at a charge of +2, a further electron may well be held like the one before it, but this method can't show by how much. (+2/+1) isn't settled: at a charge of +2, a further electron may well be held like the one before it, but this method can't show by how much. (+1/0) isn't settled: at a charge of +1, a further electron may well be held like the one before it, but this method can't show by how much. It isn't known whether the defect can turn negative.", "Counting from the valence-band top, the study from r²SCAN's energies, in HSE06's gap of 4.5 eV, has (+4/+3) at 2.85 eV; (+3/+1) not settled; (+1/0) not settled. That puts (+4/+3) 1.63 eV below HSE06's conduction-band bottom. Not all of that study's levels are settled.", "At a charge of +4, it has 6 O at 2.03 to 2.07 Å. At a charge of +3, with one unpaired electron and 95% of the atoms' spin on one Ti, it has 6 O at 2.09 to 2.16 Å.", "At a charge of +2, DD-RSH-CAM leaves a force of 0.9 eV/Å, net of any in the perfect cell, on an atom of a localised state that misses being stable by 0.49 eV, so that state might gain up to some tenths of an eV by relaxing.", "These further numbers aren't settled. By DD-RSH-CAM's own states, at +4, +3 and +2, (+3/+2) lies 0.24 eV inside the conduction band."]}, "run_times": {"this_property": ["Our DFT code, r²SCAN DFPT permittivity and Born charges with their ground state (16 atoms, 48 k-points, further k-points of its own for the field's response): 10 s on 16 vCPUs (AMD EPYC).", "Our DFT code, RPA@r²SCAN dielectric matrix at one q-point with its ground state (16 atoms, 5 k-points, 757 empty bands, 150 eV screening cutoff): 12 s on 16 vCPUs (AMD EPYC).", "Our DFT code, DD-RSH-CAM single point (16 atoms, 30 k-points): 30 s on 16 vCPUs (AMD EPYC).", "Our DFT code, DD-RSH-CAM's screened stand-in single point with band energies (16 atoms, 30 k-points, bands at 3 k-points): 44 s on 16 vCPUs (AMD EPYC).", "Our DFT code, r²SCAN single point (16 atoms, 48 k-points): 5 s on 4 vCPUs (AMD EPYC).", "Our DFT code, HSE06 single point with band energies (16 atoms, 30 k-points, bands at 3 k-points): 40 s on 16 vCPUs (AMD EPYC).", "Our DFT code, r²SCAN single point with band energies (16 atoms, 108 k-points, bands at 4 k-points): 7 s on 4 vCPUs (AMD EPYC).", "Our DFT code, r²SCAN DFPT Γ-point phonons, permittivity and Born charges with their ground state (16 atoms, 48 k-points, further k-points of its own for the field's response): 28 s on 16 vCPUs (AMD EPYC).", "pydefect, finite-size charge corrections, 13 runs: 1 to 3 s each on 4 vCPUs (AMD EPYC), summing to 31 s.", "Its runs, timed or not, include those on the perfect crystal, and the semilocal search for the defect's structures."]}}